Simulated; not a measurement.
{"formula": "BiBr3", "space_group": "C2/m", "property": "infrared spectrum", "method": {"name": "r²SCAN+rVV10, from the harmonic vibrations at Γ and the Born charges, with the response to a field in r²SCAN", "program": "dft", "known_error": "In our tests of r²SCAN on 200 measured infrared and Raman lines of 41 crystals, half of the frequencies were within 1.6% and nine in ten within 7%, soft ones worst, but no intensity was compared with a measurement."}, "notes": ["By symmetry, the optical modes are 6Ag + 6Bg, seen in Raman spectra alone; and 4Au + 5Bu, seen in infrared spectra alone.", "Only a few kinds of bond are examined in naming a mode's motion, so it may also stretch others.", "The lines are at their harmonic, transverse frequencies. Stability away from Γ wasn't calculated. Intensities are areas, averaged over directions and for a mole of the formula as it's written. A relative one has the largest as 100, and is null where symmetry forbids the line. Brackets give the direction of the field that is absorbed. Only the main shares of the kinetic energy are given.", "The values leave out spin–orbit coupling.", "The remaining notes are on the crystal's structure and ground state.", "Without spin–orbit coupling, the gap in r²SCAN+rVV10 of a compound of Pb, Bi or Po can be far wider than the real one, as it is in PbTe and Bi₂Te₃.", "With spin–orbit coupling a gap in r²SCAN+rVV10 is usually too narrow, so it needn't be nearer the real one than the gap without."], "caution": "Some of these results are doubtful; see the notes after them.", "values": {"infrared_active_lines": 9, "strongest_line_cm-1": 95, "its_intensity_km_per_mol": 244, "total_intensity_km_per_mol": 596, "highest_polar_longitudinal_frequency_cm-1": 186, "lines": [{"frequency_cm-1": 36, "symmetry": "Bg", "relative_intensity": null, "raman_active": true, "kinetic_energy": "Bi 57%, Br 43%"}, {"frequency_cm-1": 36, "symmetry": "Bu (⊥ b)", "relative_intensity": 0, "raman_active": false, "kinetic_energy": "Br 93%"}, {"frequency_cm-1": 41, "symmetry": "Bg", "relative_intensity": null, "raman_active": true, "kinetic_energy": "Br 80%, Bi 20%"}, {"frequency_cm-1": 44, "symmetry": "Ag", "relative_intensity": null, "raman_active": true, "kinetic_energy": "Br 99%"}, {"frequency_cm-1": 59, "symmetry": "Bu (⊥ b)", "relative_intensity": 0, "raman_active": false, "kinetic_energy": "Br 89%"}, {"frequency_cm-1": 62, "symmetry": "Au (∥ b)", "relative_intensity": 3, "raman_active": false, "kinetic_energy": "Br 86%"}, {"frequency_cm-1": 62, "symmetry": "Ag", "relative_intensity": null, "raman_active": true, "kinetic_energy": "Br 96%"}, {"frequency_cm-1": 65, "symmetry": "Bg", "relative_intensity": null, "raman_active": true, "kinetic_energy": "Br 70%, Bi 30%", "motion": "stretches Bi–Br"}, {"frequency_cm-1": 69, "symmetry": "Ag", "relative_intensity": null, "raman_active": true, "kinetic_energy": "Bi 52%, Br 48%"}, {"frequency_cm-1": 70, "symmetry": "Bg", "relative_intensity": null, "raman_active": true, "kinetic_energy": "Bi 50%, Br 50%"}, {"frequency_cm-1": 95, "symmetry": "Bu (⊥ b)", "relative_intensity": 100, "raman_active": false, "kinetic_energy": "Br 64%, Bi 36%", "motion": "stretches Bi–Br"}, {"frequency_cm-1": 97, "symmetry": "Au (∥ b)", "relative_intensity": 96, "raman_active": false, "kinetic_energy": "Br 68%, Bi 32%", "motion": "stretches Bi–Br"}, {"frequency_cm-1": 123, "symmetry": "Bg", "relative_intensity": null, "raman_active": true, "kinetic_energy": "Br 89%", "motion": "stretches Bi–Br"}, {"frequency_cm-1": 127, "symmetry": "Ag", "relative_intensity": null, "raman_active": true, "kinetic_energy": "Br 91%", "motion": "stretches Bi–Br"}, {"frequency_cm-1": 139, "symmetry": "Bu (⊥ b)", "relative_intensity": 7, "raman_active": false, "kinetic_energy": "Br 93%", "motion": "stretches Bi–Br"}, {"frequency_cm-1": 140, "symmetry": "Au (∥ b)", "relative_intensity": 8, "raman_active": false, "kinetic_energy": "Br 93%", "motion": "stretches Bi–Br"}, {"frequency_cm-1": 148, "symmetry": "Ag", "relative_intensity": null, "raman_active": true, "kinetic_energy": "Br 69%, Bi 31%", "motion": "stretches Bi–Br"}, {"frequency_cm-1": 150, "symmetry": "Bg", "relative_intensity": null, "raman_active": true, "kinetic_energy": "Br 68%, Bi 32%", "motion": "stretches Bi–Br"}, {"frequency_cm-1": 151, "symmetry": "Au (∥ b)", "relative_intensity": 0, "raman_active": false, "kinetic_energy": "Br 100%", "motion": "stretches Bi–Br"}, {"frequency_cm-1": 154, "symmetry": "Ag", "relative_intensity": null, "raman_active": true, "kinetic_energy": "Br 97%", "motion": "stretches Bi–Br"}, {"frequency_cm-1": 168, "symmetry": "Bu (⊥ b)", "relative_intensity": 29, "raman_active": false, "kinetic_energy": "Br 54%, Bi 46%", "motion": "stretches Bi–Br"}]}, "structure": {"cell": {"a": 7.133, "b": 12.35, "c": 6.825, "beta": 110.19}, "sites": [["Bi", "4g", 0, 0.1664, 0], ["Br", "4i", 0.2428, 0, 0.2622], ["Br", "8j", 0.2463, 0.1697, 0.7439]], "relaxed_in": "r²SCAN+rVV10", "starting_structure": "a calculated one from the Materials Project"}, "ground_state": {"method": "r²SCAN+rVV10", "program": "dft", "energy_above_hull_meV_per_atom": 0, "magnetic_order": "none"}, "notes_on_the_results": {"notes": ["The second strongest line, at 97 cm⁻¹, is 96% as strong as the strongest, so a small error could make them change places.", "The Born charges, as means over directions and each element's atoms, are 4.25 for Bi and −1.42 for Br. A line's dipole needn't follow from the mean Born charges, since their principal values run from 2.67 to 5.04 for Bi and from −2.64 to −0.24 for Br."]}, "run_times": {"this_property": ["r²SCAN+rVV10 finite-difference Γ-point phonons with their ground state (8 atoms, 36 k-points): 29 s on 16 vCPUs (Intel Xeon).", "r²SCAN DFPT permittivity and Born charges with their ground state (8 atoms, 36 k-points, further k-points of its own for the field's response): 13 s on 16 vCPUs (AMD EPYC).", "Together these used 11 vCPU-minutes."]}}